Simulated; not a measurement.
{"material": "amorphous C₇₁H₂₃Si₆ at 2.250 g/cm³", "family": "covalent amorphous films", "design": {"base": "C", "second": "H", "second_percent": 23, "third": "Si", "third_percent": 6, "fourth": null, "fourth_percent": 0, "packing": 80}, "nominal_atomic_percent": {"C": 71.0, "H": 23.0, "Si": 6.0}, "method": "One cell of this glass, which learned potentials quenched from the melt and DFT then relaxed. One cell's values scatter about the glass's. Springs hindered gas molecules from forming while it was hot, and where there is Si they also hinder any O from bonding to C or H. The density is an input. So fast a quench leaves far more dangling bonds than a real film has, and the composition may really crystallise or unmix. VASP then calculated the cells in r²SCAN+rVV10 at one k-point, without spin. A cell counts as relaxed if no force is over 0.15 eV/Å. A learned potential proposes how the ions follow a strain or a field, and directions in which it slides are pinned. That can leave one cell's modulus a fifth too high. The moduli are Voigt's averages, an upper bound. Neighbours are counted within 0.4 Å of the sum of their covalent radii but not across four-membered rings, and their means are over the atoms other than hydrogen. The mean bond length averages each kind of bond's median, and leaves out bonds to hydrogen. The formation energy is from the elements' crystals and molecules, whose runs had their own cutoff and k-meshes, with no correction. The electrons' responses are plain r²SCAN's. The spectrum is of independent electrons on a finer mesh, with the empty bands raised by HSE06's shift. The index is at 633 nm, from ε∞ in a finite field, with that spectrum's dispersion. A defect's absorption can pull a cell's index below √ε∞.", "check_against_measurements": {"summary": "Against measurements on deposited films, at their measured densities, this method's mean error, and its root-mean-square error in a change, were: Young's modulus 15% high and 31% (9 cases, and 4 with no value); index 31% high and 76% (10 cases, and 7 with no value); dielectric constant κ 4% low and 23% (13 cases, and 1 with no value). Over amorphous materials of all sorts, they were 1% high and 2% for 50 bond lengths, and 1% high and 13% for 53 coordination numbers. The index did no better than predicting no change. No formation energy or thermal conductivity was compared.", "properties": {"Young's modulus": {"bar": "missed, with an error in a change of 31%, against a bar of 22% and 143% for predicting no change", "least_change_taken_as_resolved": "37%"}, "dielectric constant κ": {"bar": "missed, with an error in a change of 23%, against a bar of 15% and 40% for predicting no change", "least_change_taken_as_resolved": "27%"}, "mean bond length": {"bar": "missed, with an error in a change of 2.7% among films, against a bar of 2% and 22% for predicting no change", "least_change_taken_as_resolved": "4%"}, "mean coordination number": {"bar": "missed, with an error in a change of 13% (15% among films), against a bar of 10% and 69% for predicting no change", "least_change_taken_as_resolved": "17%"}}, "failed": {"refractive index": "an error in a change of 76%, against a bar of 3.5% and 18% for predicting no change"}}, "atoms_in_the_cell": {"C": 86, "H": 28, "Si": 7}, "density_g_per_cm3": 2.25, "youngs_modulus_gpa": 192.767, "mean_coordination": 3.312, "mean_bond_length_angstrom": 1.506, "formation_energy_ev_per_atom": 0.329, "pressure_gpa": 10.726, "bulk_modulus_gpa": 150.271, "shear_modulus_gpa": 74.937, "failures": [], "structure_from_the_learned_potential": {"cubic_cell_side_angstrom": 9.755, "positions_angstrom": {"C": [[8.688, 6.337, 5.93], [7.108, 5.394, 8.105], [9.6, 6.612, 4.789], [4.622, 6.775, 2.583], [8.477, 5.18, 0.801], [0.563, 6.492, 9.646], [1.486, 5.343, 3.239], [4.639, 6.637, 3.976], [6.07, 8.824, 7.771], [5.004, 2.757, 5.416], [6.842, 7.722, 1.994], [7.208, 1.059, 7.859], [8.649, 4.413, 3.069], [3.589, 5.844, 4.394], [7.325, 4.106, 3.056], [5.788, 7.411, 8.047], [6.153, 1.275, 6.994], [2.165, 3.693, 5.727], [3.594, 2.565, 0.489], [6.117, 2.307, 6.055], [6.587, 4.155, 1.858], [4.678, 3.421, 0.534], [7.826, 9.207, 9.597], [5.237, 7.71, 4.798], [5.276, 3.668, 1.823], [9.283, 5.717, 7.02], [1.045, 3.767, 9.189], [5.327, 3.458, 4.243], [1.379, 6.145, 0.965], [7.026, 9.51, 8.482], [7.399, 7.22, 3.526], [6.496, 4.657, 9.191], [8.382, 1.801, 7.936], [9.237, 4.992, 1.96], [0.696, 5.261, 4.48], [2.382, 3.454, 7.16], [3.105, 7.307, 6.125], [5.283, 7.906, 1.946], [2.287, 8.106, 9.072], [7.593, 8.86, 1.285], [1.748, 9.692, 7.231], [5.234, 7.11, 9.252], [2.477, 9.348, 8.428], [0.824, 5.123, 6.967], [1.607, 5.088, 5.691], [0.572, 9.042, 6.976], [4.708, 3.27, 3.039], [9.086, 5.81, 9.454], [3.483, 2.505, 3.093], [0.982, 1.065, 1.045], [9.471, 2.656, 4.364], [8.513, 5.583, 8.206], [1.418, 4.241, 7.854], [9.01, 0.178, 9.518], [1.021, 7.522, 8.811], [8.387, 2.02, 4.847], [9.384, 4.173, 4.336], [6.581, 6.438, 7.282], [4.281, 9.455, 6.288], [1.938, 1.079, 1.97], [8.007, 0.573, 4.616], [9.383, 1.228, 8.635], [3.12, 1.908, 9.013], [6.689, 7.378, 4.913], [5.453, 0.016, 6.906], [8.917, 7.419, 3.688], [3.005, 2.318, 7.609], [8.819, 9.468, 1.983], [2.98, 5.888, 5.721], [7.323, 6.804, 6.034], [6.695, 3.917, 4.369], [5.3, 3.969, 9.127], [0.814, 5.42, 2.025], [2.725, 6.567, 1.048], [3.491, 6.115, 2.115], [2.814, 2.29, 1.786], [7.327, 2.932, 5.437], [4.169, 8.079, 5.842], [9.66, 0.205, 0.973], [6.722, 0.625, 3.666], [0.157, 8.075, 7.856], [2.833, 5.556, 3.25], [4.673, 8.069, 0.479], [7.206, 4.627, 0.682], [3.129, 0.503, 9.209], [3.192, 7.631, 0.277]], "H": [[6.684, 4.895, 4.878], [2.188, 8.197, 2.753], [4.8, 3.892, 8.173], [7.252, 6.154, 3.358], [3.422, 0.185, 0.432], [7.191, 1.923, 0.987], [9.685, 9.37, 6.174], [7.693, 0.125, 5.562], [8.714, 4.436, 5.14], [0.461, 2.151, 3.757], [5.08, 6.089, 9.534], [7.048, 6.818, 1.426], [0.649, 7.248, 5.188], [4.872, 9.066, 0.117], [8.881, 7.789, 7.862], [9.391, 7.184, 2.735], [1.423, 2.966, 5.385], [0.028, 3.982, 9.453], [2.738, 3.035, 3.673], [7.788, 3.576, 6.188], [3.036, 3.67, 5.106], [3.574, 5.333, 6.465], [2.365, 7.661, 6.803], [8.523, 2.746, 7.444], [2.078, 3.116, 1.746], [6.177, 1.524, 3.939], [4.049, 2.623, 5.847], [1.699, 4.189, 0.189]], "Si": [[3.573, 0.906, 4.133], [9.293, 9.242, 3.736], [1.813, 9.519, 3.31], [5.246, 9.17, 3.507], [7.318, 0.849, 1.954], [2.933, 0.946, 6.333], [1.159, 1.972, 9.249]]}}, "structure_relaxed_by_dft": {"cubic_cell_side_angstrom": 9.755, "positions_angstrom": {"C": [[8.727, 6.396, 5.933], [7.127, 5.377, 8.088], [9.632, 6.631, 4.768], [4.645, 6.728, 2.584], [8.472, 5.169, 0.797], [0.567, 6.491, 9.66], [1.493, 5.297, 3.24], [4.662, 6.587, 3.972], [6.037, 8.822, 7.763], [4.966, 2.804, 5.444], [6.85, 7.737, 2.007], [7.221, 1.04, 7.782], [8.63, 4.416, 3.072], [3.616, 5.78, 4.395], [7.301, 4.132, 3.058], [5.77, 7.393, 8.038], [6.127, 1.259, 6.959], [2.095, 3.653, 5.728], [3.646, 2.525, 0.473], [6.09, 2.312, 6.038], [6.569, 4.179, 1.858], [4.69, 3.425, 0.524], [7.802, 9.266, 9.587], [5.238, 7.675, 4.785], [5.244, 3.714, 1.828], [9.311, 5.771, 7.019], [1.181, 3.822, 9.245], [5.276, 3.499, 4.248], [1.386, 6.119, 0.972], [7.034, 9.513, 8.433], [7.408, 7.235, 3.522], [6.503, 4.653, 9.176], [8.377, 1.821, 7.876], [9.227, 4.984, 1.959], [0.698, 5.256, 4.478], [2.339, 3.433, 7.163], [3.113, 7.261, 6.133], [5.295, 7.867, 1.95], [2.28, 8.119, 9.107], [7.567, 8.897, 1.281], [1.734, 9.699, 7.28], [5.201, 7.078, 9.241], [2.483, 9.348, 8.455], [0.825, 5.147, 6.982], [1.597, 5.071, 5.69], [0.55, 9.043, 7.009], [4.653, 3.308, 3.046], [9.081, 5.812, 9.451], [3.434, 2.513, 3.083], [0.98, 1.082, 1.039], [9.458, 2.671, 4.358], [8.528, 5.596, 8.204], [1.436, 4.267, 7.877], [8.976, 0.261, 9.517], [1.003, 7.545, 8.86], [8.376, 2.03, 4.849], [9.371, 4.187, 4.336], [6.589, 6.438, 7.275], [4.264, 9.434, 6.213], [2.004, 0.996, 1.883], [8.018, 0.576, 4.637], [9.368, 1.308, 8.633], [3.18, 1.878, 8.994], [6.698, 7.379, 4.912], [5.411, 0.008, 6.907], [8.927, 7.423, 3.67], [3.004, 2.311, 7.602], [8.772, 9.51, 1.977], [2.995, 5.836, 5.726], [7.349, 6.834, 6.03], [6.66, 3.94, 4.368], [5.309, 3.962, 9.108], [0.817, 5.382, 2.022], [2.735, 6.544, 1.053], [3.501, 6.065, 2.113], [2.855, 2.235, 1.74], [7.297, 2.944, 5.416], [4.172, 8.04, 5.821], [9.605, 0.295, 0.989], [6.722, 0.623, 3.729], [0.124, 8.098, 7.905], [2.843, 5.512, 3.244], [4.689, 8.037, 0.493], [7.201, 4.618, 0.677], [3.248, 0.483, 9.172], [3.201, 7.624, 0.298]], "H": [[6.655, 4.914, 4.881], [2.199, 8.135, 2.823], [4.809, 3.856, 8.152], [7.237, 6.174, 3.346], [3.568, 0.176, 0.39], [7.158, 1.963, 1.028], [9.663, 9.381, 6.206], [7.753, 0.111, 5.592], [8.711, 4.445, 5.15], [0.461, 2.152, 3.771], [4.987, 6.057, 9.489], [7.108, 6.855, 1.419], [0.696, 7.273, 5.134], [4.931, 9.03, 0.144], [8.852, 7.796, 7.915], [9.39, 7.192, 2.707], [1.332, 2.944, 5.406], [0.224, 4.081, 9.651], [2.645, 3.067, 3.589], [7.744, 3.581, 6.179], [2.953, 3.569, 5.092], [3.569, 5.258, 6.479], [2.347, 7.637, 6.781], [8.49, 2.783, 7.409], [2.1, 3.047, 1.657], [6.146, 1.49, 4.034], [4.039, 2.733, 5.942], [1.974, 4.162, 0.148]], "Si": [[3.533, 0.939, 4.183], [9.297, 9.259, 3.707], [1.848, 9.499, 3.285], [5.223, 9.195, 3.513], [7.203, 0.849, 1.979], [2.901, 0.93, 6.33], [1.169, 2.009, 9.244]]}}, "run_times": ["melt and quenches on learned NEPs in LAMMPS, and an anneal on PET-MAD-S 1.6, 6 runs (121 to 123 atoms): 4,320 to 5,576 s each on 4 vCPUs (AMD EPYC, Intel Xeon).", "r²SCAN+rVV10 relaxation in VASP, 6 runs (121 to 123 atoms): 427 to 1,434 s each on 16 vCPUs (AMD EPYC, Intel Xeon).", "r²SCAN response to a field in VASP, with no result, 2 runs: 63 to 6,301 s each on 16 vCPUs (AMD EPYC).", "r²SCAN+rVV10 elastic constants in VASP, 6 runs (121 to 123 atoms): 562 to 1,397 s each on 16 vCPUs (AMD EPYC, Intel Xeon).", "HSE06 levels in VASP, 4 runs (121 to 123 atoms): 79 to 724 s each on 16 vCPUs (AMD EPYC).", "r²SCAN optical spectrum in VASP, 4 runs (121 to 123 atoms): 326 to 472 s each on 16 vCPUs (AMD EPYC).", "r²SCAN response to a field in VASP, 2 runs (121 to 123 atoms): 2,154 to 2,596 s each on 16 vCPUs (AMD EPYC).", "r²SCAN+rVV10 force constants in VASP, 2 runs (121 to 123 atoms): 418 to 450 s each on 16 vCPUs (AMD EPYC, Intel Xeon)."]}